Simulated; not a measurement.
{"formula": "GaN", "space_group": "P6_3mc", "property": "point defect", "of": {"defect": "K on Ga's site"}, "method": {"name": "HSE06 supercell at one k-point, with the atoms relaxed from where r²SCAN left them after a search in PBEsol, and corrected for its size, with r²SCAN's changes of energy in a larger supercell of 140 atoms", "program": "VASP 6.6.1, with our DFT code for the band gap and the permittivities, and pydefect 0.10.1 for the correction", "known_error": "This sort of defect wasn't checked systematically, but donors' levels deeper than 0.1 eV were 0.3 eV from measured ones on average, and anion vacancies' 0.5 eV; it binds localised holes less deeply than our study in r²SCAN, by up to 2 eV in the widest gaps; those tests had no larger supercell and no relaxation in the hybrid. This method failed a later check on impurities of many sorts, though it would have passed without the cases in Ge. It missed 11 of 52 measured levels, and we allowed at most a fifth. With each missed one put at a band edge, it was off by 17% of the gap on average, and a guess of mid-gap by 24%. That leaves out 54 more, which it hadn't settled or hadn't been run for. Of the 33 in hosts other than Ge it missed 2, and was off by 9%, against that guess's 24%."}, "notes": ["Charges from +2 to −2 were calculated, in a supercell of 72 atoms whose images lie 9.5 Å apart. There, at one mean-value k-point, away from Γ, VASP relaxed 24 defect structures with PBEsol, and then, with r²SCAN, the best at each charge that the defect held. A relaxation stops, often at its first step in the second functional, once it is predicted to gain under 4 meV more in the first or 8 meV in the second, and that gain is counted. One that runs out of steps may have up to 50 meV left. The size correction (after Kumagai and Oba) uses a static permittivity of 9.6 to 10.6 by axis.", "Each charge's spin was chosen at a k-point that splits degenerate levels, and in PBEsol unless another came close there, so a higher one may be the true one. Only the nearest neighbours are listed, so longer bonds may be left out.", "The remaining notes are on the crystal's structure and ground state.", "The gap in r²SCAN is typically 20 to 30% too narrow, by our tests."], "caution": "Some of these results are doubtful; see the notes after them.", "structure": {"cell": {"a": 3.183, "c": 5.183}, "sites": [["Ga", "2b", "1/3", "2/3", 0], ["N", "2b", "1/3", "2/3", 0.3768]], "relaxed_in": "r²SCAN", "starting_structure": "a calculated one from the Materials Project"}, "values": {"host_band_gap_eV": 3.2, "stable_charges": [1, 0, -1, -2], "transition_levels": [{"charges": "+1/0", "above_valence_band_eV": 0.83, "below_conduction_band_eV": 2.37}, {"charges": "0/-1", "above_valence_band_eV": 1.15, "below_conduction_band_eV": 2.05}, {"charges": "-1/-2", "above_valence_band_eV": 1.58, "below_conduction_band_eV": 1.62}], "capture_of_a_carrier": {"charge_before": -1, "captures": "electron", "zero_phonon_line_eV": 1.62, "relaxation_energy_eV": 0.74, "mean_phonon_energy_meV": 56, "huang_rhys_factor": 13.1, "classical_barrier_to_nonradiative_capture_eV": 0.27, "emission_peak_if_radiative_eV": 0.89, "emission_width_at_300_K_eV": 0.54}}, "ground_state": {"method": "r²SCAN", "program": "our DFT code", "energy_above_hull_meV_per_atom": 0, "magnetic_order": "none"}, "notes_on_the_results": {"notes": ["VASP then relaxed the perfect cell and six of the defect's structures in HSE06, on the same lattice. The perfect cell's atoms hardly moved. The valence-band top is the perfect cell's highest level, moved by r²SCAN's step from its k-point to the true top, and the gap of 3.2 eV is HSE06's by our DFT code.", "With r²SCAN, VASP also relaxed the states that are stable or nearly so in a larger supercell, of 140 atoms whose images lie 12.2 Å apart, and corrected them likewise. That changed their energies by +0.10 eV at +1, +0.11 eV at 0, −0.11 eV at −1 and −0.45 eV at −2. HSE06 wasn't run in that cell, and its energies at those charges are given the same changes. A still larger cell might move a level by up to as much again, either way.", "As the Fermi level rises through the gap, the defect's charge goes from +1 to 0, then −1, then −2. (+1/0) lies 0.83 eV above the valence-band top and 2.37 eV below the conduction-band bottom. (0/−1) lies 1.15 eV above the valence-band top and 2.05 eV below the conduction-band bottom. (−1/−2) lies 1.58 eV above the valence-band top and 1.62 eV below the conduction-band bottom.", "Counting from the valence-band top, the study from r²SCAN's energies, in the same gap, has (+1/0) at 0.89 eV; (0/−1) unsettled at 1.18 eV; (−1/−2) at 1.76 eV. That study's energy at a charge of −1 isn't plain r²SCAN's, whose self-interaction tends to spread a carrier. The trapped hole's energy is taken from its orbital, as calculated in the same structure without that carrier.", "At a charge of −2, it has 4 N at 2.38 to 2.46 Å, where Ga had 4 N at 1.95 Å, and one N atom has moved 0.8 Å away from the defect's site. At a charge of −1, with one unpaired electron and 61% of the atoms' spin on one N, it has 4 N at 2.33 to 2.43 Å, where Ga had 4 N at 1.95 Å. At a charge of 0, with two unpaired electrons and 69% of the atoms' spin on three N, it has 4 N at 2.37 to 2.43 Å, where Ga had 4 N at 1.95 Å. At a charge of +1, with three unpaired electrons and 79% of the atoms' spin on four N and one K, it has 4 N at 2.39 Å, where Ga had 4 N at 1.95 Å.", "The defect's own relaxation in HSE06 gained 0.04 eV at +2, 0.01 eV at +1, 0.02 eV at 0, 0.04 eV at −1 and 0.02 eV at −2. With self-interaction taken out, the study in r²SCAN traps a hole 1.76 eV from the valence-band top, at a charge of −1. Methods can differ by half an eV or more on such a carrier, even on one structure.", "At a charge of −1 the defect can capture an electron from the conduction-band bottom, which frees 1.62 eV. The atoms then move, by 3.4 amu^½ Å in mass-weighted distance, and give 0.74 eV to phonons, so the emission peaks at 0.89 eV. Of that relaxation, 0.21 eV is the correction for the cell's size, mostly for the ions' polarisation beyond it. The motion and its forces are only those within the cell. By the forces that set off that motion, the phonons' mean energy is 56 meV, and so the Huang–Rhys factor is 13. That makes the band 0.48 eV wide at half its height in the cold, and 0.54 eV at 300 K. The two states' parabolas cross 0.27 eV up, which is the classical barrier to capture without light. Any error in HSE06's gap passes into these energies. Stiff modes rule the phonons' mean energy, so the Huang–Rhys factor is a lower bound. In our one test, HSE06 put the emission of C in GaN 0.6 eV too low.", "HSE06 often makes so wide a gap too narrow, by a few tenths of an eV or, in the widest, by over 2 eV, so levels may lie further from one edge or both than is given, and one just inside the true gap may be missed.", "The functionals r²SCAN, HSE06 and DD-RSH-CAM agree that this defect can turn positive (a donor level) or negative (an acceptor level), and that it is stable at a charge of +1, 0, −1 and −2. A level counts here however deep it is, and needn't dope the crystal. Of the levels that can be compared, (0/−1) differs most: HSE06 and DD-RSH-CAM put it 36% and 48% of the way up their gaps, and differ by 12% of the gap. Levels that aren't settled in r²SCAN are left out of this comparison, and the functionals may differ more on those. These results aren't independent: each hybrid starts from r²SCAN's structures and spins and tries no other charge, and r²SCAN takes HSE06's band edges.", "Across a series of dopants on Ga's site in this crystal, r²SCAN, HSE06 and DD-RSH-CAM mostly agree on the trend of the levels that all three give as values. Among 13 dopants, 24 pairs of those levels have the same charges and lie at least 5% of the gap apart in some functional, and all three put 23 of these pairs in the same order. That leaves out any level that one of them doesn't settle, on which they may agree less. On whether a dopant can turn positive, negative, both or neither anywhere in the gap, they agree for 11 of the 13 whose stable charges all three give."]}, "run_times": {"this_property": ["Our DFT code, r²SCAN single point (4 atoms, 245 k-points): 5 s on 4 vCPUs (AMD EPYC).", "Our DFT code, HSE06 single point (4 atoms, 245 k-points): 9 s on 16 vCPUs (AMD EPYC).", "Our DFT code, r²SCAN single point with band energies (4 atoms, 486 k-points, bands at 4 k-points): 3 s on 4 vCPUs (AMD EPYC).", "Our DFT code, r²SCAN DFPT Γ-point phonons, permittivity and Born charges with their ground state (4 atoms, 486 k-points, further k-points of its own for the field's response): 17 s on 4 vCPUs (AMD EPYC).", "pydefect, finite-size charge corrections, 42 runs: 2 to 5 s each on 4 vCPUs, summing to 1.8 min.", "Its runs, timed or not, include those on the perfect crystal, and the semilocal search for the defect's structures."]}}